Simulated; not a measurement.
{"formula": "Zr2CoNi9", "space_group": "P4/mmm", "property": "plasma frequency and Fermi velocity", "method": {"name": "r²SCAN", "program": "The DFT code and BoltzTraP2 26.3.1", "known_error": "In our tests on 28 metals, its plasma frequencies missed the measured ones by 13% in the median and were mostly too high, most of all in the magnets Fe and FeSn, at 1.7 and 2.6 times the measured."}, "notes": ["BoltzTraP2 interpolated the bands from 2223 irreducible k-points. The sums over the Fermi surface are at 300 K, without spin–orbit coupling. The plasma frequency is Drude's, unscreened. All electrons are taken to have one mean free path λ, which isn't calculated. Correlations that make electrons heavier are left out.", "These are the figures of the magnetic order that is given, and can change much with that order.", "The remaining notes are on the crystal's structure and ground state.", "r²SCAN puts the magnetic metals Cr, Fe and Co too low in energy beside many of their compounds, so one that has been made can seem unstable, most of all where that element is among its competing phases.", "r²SCAN can give a metal moments that are too large, or that the real one lacks, and can choose the wrong order."], "caution": "The crystal's structure or ground state is in some doubt; see the notes after the results.", "structure": {"cell": {"a": 3.667, "c": 10.822}, "sites": [["Zr", "2g", 0, 0, 0.3247], ["Co", "1a", 0, 0, 0], ["Ni", "1c", 0.5, 0.5, 0], ["Ni", "2e", 0, 0.5, 0.5], ["Ni", "2h", 0.5, 0.5, 0.3276], ["Ni", "4i", 0, 0.5, 0.1512]], "relaxed_in": "r²SCAN", "starting_structure": "a calculated one from the Alexandria database"}, "values": {"plasma_frequency_eV": 2.49, "rms_fermi_velocity_1e5_m_per_s": 1.94, "resistivity_times_mean_free_path_1e-16_ohm_m2": 22.1, "lowest_plasma_frequency_eV": 2.12, "highest_plasma_frequency_eV": 2.65, "resistivity_times_mean_free_path_along_best_axis_1e-16_ohm_m2": 18.5, "resistivity_times_mean_free_path_along_worst_axis_1e-16_ohm_m2": 36.8, "spin_polarisation_of_current_percent": 21}, "ground_state": {"method": "r²SCAN", "program": "dft", "energy_above_hull_meV_per_atom": 71, "magnetic_order": "ferromagnetic", "kind_of_order_is_decided_in_this_method": false}, "notes_on_the_results": {"notes": ["The plasma frequency is 2.65 eV in the ab plane and 2.12 along c, with a root mean square of 2.49.", "The resistivity times λ is 18.5 × 10⁻¹⁶ Ω m² in the ab plane and 36.8 along c, with a harmonic mean of 22.1.", "The mean plasma frequency is 1.94 eV for the majority spin and 1.56 eV for the minority spin, which add in squares. In these sums the two spins have 0.07 and 0.70 states per eV and atom, with root-mean-square velocities of 5.16 and 1.27 × 10⁵ m/s. With one relaxation time, the current's spin polarisation is 21%, in favour of the majority spin.", "The remaining notes are on the crystal's structure and ground state.", "The magnetic order is undecided, since the lowest states are too close to rank with confidence."]}, "run_times": {"this_property": ["r²SCAN single point with band energies, 16 runs (12 atoms, 784 k-points, spin-polarised): from 25 s (bands at 296 k-points) to 72 s (bands at 320 k-points) on 16 vCPUs (Intel Xeon), summing to 13 min.", "BoltzTraP2, band interpolation and Boltzmann transport, 5 runs (12 atoms, 16 bands): from 8 s (60 irreducible k-points) to 44 s (2,223 irreducible k-points) on 4 vCPUs (AMD EPYC), summing to 90 s.", "Together these used 3.6 vCPU-hours."]}}